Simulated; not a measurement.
{"formula": "Cs2GeS3", "space_group": "C2/m", "property": "effective masses", "method": {"name": "r²SCAN+rVV10 without spin–orbit coupling or phonons, as the bare bands' conductivity masses, averaged over each edge's carriers at 300 K", "program": "The DFT code and BoltzTraP2 26.3.1", "known_error": "We have no test on bands as narrow as its holes', whose masses depend strongly on the functional, and whose real carriers often hop as small polarons, while in our tests the electrons' masses of 12 semiconductors were 8% off HSE06's."}, "notes": ["A carrier's mass is the harmonic mean over directions.", "The distance to the next band is the least at one k-point, among the states within 0.1 eV of the edge.", "Coordinates of k are in the reciprocal axes of the conventional cell.", "The remaining notes are on the crystal's structure and ground state.", "The gap in r²SCAN+rVV10 is typically 20 to 30% too narrow, by our tests."], "structure": {"cell": {"a": 13.686, "b": 7.159, "c": 9.911, "beta": 124.47}, "sites": [["Cs", "4i", 0.0798, 0, 0.3576], ["Cs", "4i", 0.2996, 0, 0.1834], ["Ge", "4i", 0.3847, 0, 0.8189], ["S", "4g", 0, 0.2659, 0], ["S", "4i", 0.2111, 0, 0.7753], ["S", "4i", 0.3913, 0, 0.6065]], "relaxed_in": "r²SCAN+rVV10", "starting_structure": "a calculated one from the Open Quantum Materials Database"}, "values": {"electron_mass_mₑ": 2.1, "electron_masses_by_direction_mₑ": {"at 21° from [101]": 1.3, "along b": 2.9, "along [10−1]": 3.7}, "electron_density_of_states_mass_mₑ": 2.2, "effective_density_of_conduction_states_at_300_K_per_cm3": 8.1e+19, "conduction_bottom_at": "zone-boundary point k = (1, 0, −0.5)", "distance_to_the_next_conduction_band_eV": 0.46, "hole_mass_mₑ": 3.6, "hole_masses_by_direction_mₑ": {"along b": 2.5, "at 19° from a": 4.2, "at 19° from the normal to the ab plane": 5.2}, "hole_density_of_states_mass_mₑ": 3.5, "effective_density_of_valence_states_at_300_K_per_cm3": 1.6e+20, "valence_top_at": "Γ", "distance_to_the_next_valence_band_eV": 0.0}, "ground_state": {"method": "r²SCAN+rVV10", "program": "dft", "energy_above_hull_meV_per_atom": 0, "magnetic_order": "none"}, "notes_on_the_results": {"notes": ["The remaining notes are on the crystal's structure and ground state.", "The crystal's relaxation began in space group P-1 with 12 atoms in the primitive cell, and ended within 0.03 Å of the higher symmetry of space group C2/m."]}, "run_times": {"this_property": ["r²SCAN+rVV10 single point with band energies, 5 runs (12 atoms, 36 k-points): from 15 s (bands at 74 k-points) to 23 s (bands at 320 k-points) on 16 vCPUs (Intel Xeon), summing to 93 s.", "BoltzTraP2, band interpolation and Boltzmann transport (12 atoms, 8 bands, 597 irreducible k-points): 7 s on 4 vCPUs (AMD EPYC).", "Together these used 25 vCPU-minutes."]}}